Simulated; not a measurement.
{"formula": "ZnIn2Se3S", "space_group": "P1", "property": "large polarons", "method": {"name": "r²SCAN+rVV10, by Fröhlich's model and Feynman's solution of it, from the band masses, the Born charges and the vibrations at Γ, with the response to a field in r²SCAN", "program": "dft", "known_error": "In our tests on six simple semiconductors and halides, the electrons' coupling lay within 20% of the value that follows from measurements in five (listed by Devreese, arXiv:cond-mat/0004497) and was half of it in CuCl (whose measured phonon we took from memory), and holes, edges of d or f bands and compounds of Pb, Bi or Po weren't tested."}, "notes": ["Spin–orbit coupling is left out. Where an edge is made of the levels of In or Se, other than s levels, it can change that carrier's mass severalfold, and the other values change with the mass.", "Masses are in electron masses, at the polar phonons' energy from each band edge, and α is the Fröhlich coupling. The model leaves out short-range forces, which can trap a carrier whatever its α.", "The remaining notes are on the crystal's structure and ground state.", "The gap in r²SCAN+rVV10 is typically 20 to 30% too narrow, by our tests."], "structure": {"cell": {"a": 5.64, "b": 5.649, "c": 6.952, "alpha": 66.15, "beta": 66.18, "gamma": 89.61}, "sites": [["Zn", "1a", 0, 0, 0], ["In", "1a", 0.5071, 0.4895, 0.0034], ["In", "1a", 0.756, 0.2444, 0.5091], ["Se", "1a", 0.1366, 0.0735, 0.2685], ["Se", "1a", 0.3513, 0.8616, 0.7384], ["Se", "1a", 0.6067, 0.6475, 0.2692], ["S", "1a", 0.9011, 0.3707, 0.7541]], "relaxed_in": "r²SCAN+rVV10", "starting_structure": "a calculated one from the Open Quantum Materials Database"}, "values": {"electron_frohlich_coupling": 0.462, "electron_polaron_binding_meV": 13, "electron_polaron_mass_m_e": 0.17, "hole_frohlich_coupling": 0.963, "hole_polaron_binding_meV": 27, "hole_polaron_mass_m_e": 0.77, "mean_longitudinal_polar_phonon_meV": 28}, "ground_state": {"method": "r²SCAN+rVV10", "program": "dft", "energy_above_hull_meV_per_atom": 10, "magnetic_order": "none"}, "notes_on_the_results": {"notes": ["ε∞ is 6.55 and ε₀ is 9.89, and 1/ε∞ − 1/ε₀, as a mean over directions, is 0.0515. The longitudinal polar modes that screen most lie between 14 and 40 meV.", "Electrons, at Γ: the conductivity mass is 0.16, and α uses ⟨√m⟩² = 0.16. Summed over the polar modes, α is 0.46, and with a mean phonon of 28 meV the length √(ħ/2mω) is 29.4 Å. The polaron is bound by 12.9 meV, and its mass is 0.17.", "Holes, at Γ: the conductivity mass is 0.63, and α uses ⟨√m⟩² = 0.68, over 2 bands. Summed over the polar modes, α is 0.96, and with a mean phonon of 28 meV the length √(ħ/2mω) is 14.2 Å. The polaron is bound by 27.0 meV, and its mass is 0.77. With the band's anisotropy, the coupling adds to the polaron's mass, to first order, as α = 1.15 would in a round band. By direction and band, the masses run from about 0.13 to 4.2 or more, so one mass stands for them only roughly.", "Each band within 0.12 eV of an edge is calculated out to 0.4 Å⁻¹ from it, and interpolated smoothly between the calculated directions. The conductivity mass is from the carriers' mean squared speed in those bands, by Boltzmann's weights. Their kT is set to two fifths of the phonons' energy, so that a parabolic band's current would be carried at that energy.", "For the coupling and the range of masses, a band is taken as a parabola in each direction, which understates α and the polaron's mass where it flattens further out. Where it doesn't reach the phonons' energy, the parabola is fitted where it comes nearest to that, and is rough. In the coupling, a split-off band counts by its Boltzmann factor at 300 K, or is left out if it's over 0.04 eV away and flat in some direction. A polaron's mass is the conductivity mass times the factor that Feynman's whole solution gives for the ellipsoid that best fits its band."]}, "run_times": {"this_property": ["r²SCAN+rVV10 finite-difference Γ-point phonons with their ground state (7 atoms, 96 k-points): 2.3 min on 16 vCPUs (AMD EPYC).", "r²SCAN DFPT permittivity and Born charges with their ground state (7 atoms, 96 k-points, 294-point k-mesh for the density and further k-points of its own for the field's response): 84 s on 16 vCPUs (AMD EPYC).", "r²SCAN+rVV10 single point with band energies (7 atoms, 4×4×4 k-mesh, bands at 189 k-points): 12 s on 16 vCPUs (AMD EPYC).", "Together these used 62 vCPU-minutes."]}}